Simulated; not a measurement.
{"formula": "Rb2Sr2UO6", "space_group": "C2/m", "property": "electric field gradients and quadrupole couplings", "method": {"name": "r²SCAN", "program": "dft", "known_error": "In our tests on 74 crystals, 83 quadrupole couplings of various elements lay typically 10% from the measured ones, and within 25% four times in five, though small ones can be far off."}, "notes": ["The gradients are for atoms at rest. Vzz is the tensor's principal value of largest size. A coupling is the size of eQVzz/h, for the isotope's tabulated quadrupole moment Q (Stone, IAEA, INDC(NDS)-0833, 2021). A site's number counts its element's sites in the structure's order. The gradients are calculated with harder PAW data than usual, which can change the gradients at elements other than U by about a tenth.", "Spin–orbit coupling is left out, which can move the gradients at and beside U. In our tests it moved some heavy elements' by next to nothing, and Bi's in Bi₂Se₃ by over half.", "The remaining notes are on the crystal's structure and ground state.", "Where empty 5f levels set the gap, that in r²SCAN can be far narrower than a hybrid functional's, and we haven't tested it against measurement.", "With spin–orbit coupling a gap in r²SCAN is usually too narrow, so it needn't be nearer the real one than the gap without."], "values": {"sites": {"Rb": {"Vzz_1e21_V_per_m2": -7.81, "asymmetry": 0.26, "isotope": "87Rb", "quadrupole_coupling_size_MHz": 25.2, "highest_NQR_line_MHz": 12.7}, "Sr": {"Vzz_1e21_V_per_m2": 9.03, "asymmetry": 0.13, "isotope": "87Sr", "quadrupole_coupling_size_MHz": 66.6, "highest_NQR_line_MHz": 11.1}, "U": {"Vzz_1e21_V_per_m2": 35.8, "asymmetry": 0.34, "Vzz_axis": "at 61° to its shortest bond (to O)"}, "O1": {"Vzz_1e21_V_per_m2": 1.15, "asymmetry": 0.51, "isotope": "17O", "quadrupole_coupling_size_MHz": 0.711, "highest_NQR_line_MHz": 0.204}, "O2": {"Vzz_1e21_V_per_m2": 1.44, "asymmetry": 0.33, "isotope": "17O", "quadrupole_coupling_size_MHz": 0.888, "highest_NQR_line_MHz": 0.261}}}, "structure": {"cell": {"a": 6.35, "b": 10.7, "c": 6.878, "beta": 107.79}, "sites": [["Rb", "4g", 0, 0.172, 0], ["Sr", "4h", 0, 0.337, 0.5], ["U", "2c", 0, 0, 0.5], ["O", "4i", 0.2177, 0, 0.3248], ["O", "8j", 0.1952, 0.1459, 0.6696]], "relaxed_in": "r²SCAN", "starting_structure": "a calculated one from the Alexandria database"}, "ground_state": {"method": "r²SCAN", "program": "dft", "energy_above_hull_meV_per_atom": 13, "magnetic_order": "none"}, "run_times": {"this_property": ["r²SCAN single point with electric field gradients (11 atoms, 180 k-points, 800 eV cutoff): 45 s on 4 vCPUs (Intel Xeon)."]}}